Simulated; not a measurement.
{"formula": "Fe3Rh5", "space_group": "Cmmm", "property": "electric field gradients and quadrupole couplings", "method": {"name": "r²SCAN", "program": "dft", "known_error": "In our tests on 74 crystals, none a known magnet or with a U, 83 quadrupole couplings lay typically 10% from the measured ones, but small ones can be far off, and in four salts with nearly degenerate d orbitals Fe's Mössbauer splittings were mostly 1.6 to 3 times too large."}, "notes": ["The gradients are for atoms at rest. Vzz is the tensor's principal value of largest size. A site's number counts its element's sites in the structure's order.", "The gradients are those of the magnetic state, whose order, uneven filling of the orbitals or slight distortion can give a site a gradient or an asymmetry that the structure's symmetry forbids. Where it makes a site's atoms differ, the largest is given.", "The remaining notes are on the crystal's structure and ground state.", "r²SCAN puts the magnetic metals Cr, Fe and Co too low in energy beside many of their compounds, so one that has been made can seem unstable, most of all where that element is among its competing phases.", "r²SCAN can give a metal moments that are too large, or that the real one lacks, and can choose the wrong order."], "caution": "Some of these results are doubtful; see the notes after them.", "values": {"sites": {"Fe1": {"Vzz_1e21_V_per_m2": 2.21, "asymmetry": 0.87, "Vzz_axis": "along b"}, "Fe2": {"Vzz_1e21_V_per_m2": 0.42, "asymmetry": 0.25, "Vzz_axis": "along c"}, "Rh1": {"Vzz_1e21_V_per_m2": -1.79, "asymmetry": 0.85}, "Rh2": {"Vzz_1e21_V_per_m2": 2.57, "asymmetry": 0.35}, "Rh3": {"Vzz_1e21_V_per_m2": 1.51, "asymmetry": 0.16}}}, "structure": {"cell": {"a": 6.863, "b": 7.96, "c": 3.96}, "sites": [["Fe", "2a", 0, 0, 0], ["Fe", "4j", 0, 0.2768, 0.5], ["Rh", "2b", 0.5, 0, 0], ["Rh", "4e", 0.25, 0.25, 0], ["Rh", "4h", 0.2197, 0, 0.5]], "relaxed_in": "r²SCAN", "starting_structure": "a calculated one from the Alexandria database"}, "ground_state": {"method": "r²SCAN", "program": "dft", "energy_above_hull_meV_per_atom": 62, "magnetic_order": "ferromagnetic", "kind_of_order_is_decided_in_this_method": false}, "notes_on_the_results": {"notes": ["By Löwdin's projections, Fe1's d orbitals hold 6.42 electrons, and dxy + dx²−y² − (dxz + dyz)/2 − dz² is +0.02, with z along the axis of Vzz; Fe2's d orbitals hold 6.42 electrons, and dxy + dx²−y² − (dxz + dyz)/2 − dz² is +0.03, with z along the axis of Vzz. These counts move charge from anions to cations, so they compare only between sites with like neighbours, and to about 0.03 electron. A positive imbalance makes Vzz more positive, but uneven p orbitals, which aren't counted, often outweigh it.", "At Rh1, Rh2 and Rh3, a coarser mesh of k-points may change the gradient by up to a quarter, or by 0.04 × 10²¹ V/m² where it is small.", "Where the asymmetry is near 1, Vzz's sign and axis say little.", "The remaining notes are on the crystal's structure and ground state.", "The search of magnetic orders also led to another form, with space group Amm2 and 13.56 Å³ per atom, which is 6 meV per atom lower, and which the energy above the hull doesn't count.", "The magnetic order is undecided, since the lowest states are too close to rank with confidence.", "The ground state leaves out spin–orbit coupling, which is strong on Rh, and can change or remove the moments, and with them the order and any gap."]}, "run_times": {"this_property": ["r²SCAN single point with electric field gradients, 2 runs (8 atoms, spin-polarised): 44 s (1,728 k-points) and 2.0 min (3,840 k-points) on 16 vCPUs (AMD EPYC).", "r²SCAN single point (8 atoms, 1,000 k-points, spin-polarised): 62 s on 16 vCPUs (Intel Xeon).", "Together these used 60 vCPU-minutes."]}}